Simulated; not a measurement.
{"formula": "K2Mn3Br2Cl6", "space_group": "R-3m", "property": "relaxed structure and formation energy", "method": {"name": "r²SCAN+U+rVV10 (U = 1.7 eV on Mn)", "program": "dft", "known_error": "On oxides and halides with a U in our tests, it missed measured formation enthalpies by 0.03 eV per atom and volumes by 2% on average. Its competing phases and elements may have used any of our builds. Put on one zero, their energies agreed within 0.13 meV per atom in nine of ten, but about one magnetic run in fifty ended in another state."}, "notes": ["A learned potential took the relaxation's first steps, and DFT finished it. No distortion of lower symmetry was looked for, except any that an order of spins or orbitals brings, so the crystal may be unstable against one.", "The hull is built from a list of measured and predicted phases of these elements, in the same method. Most of those were relaxed by a learned potential and then loosely by DFT, which in a few left the potential's cell as it was.", "The energies of the metals with a U, and of O₂, F₂ and Cl₂, each have a shift that is fitted to measured formation enthalpies.", "The formation energy is relative to bcc K, Mn's fitted energy, solid Br₂ and Cl₂'s fitted energy.", "Our list of phases has no other structure of this formula, so none was compared.", "Its gap is called direct or indirect in the zone of the magnetic cell, which is twice as large as the crystal's primitive cell and folds its bands.", "In our tests on five chlorides and bromides, the gap in r²SCAN with a U was up to 1.5 eV too narrow.", "r²SCAN+U+rVV10 can choose the wrong magnetic order, or give one to a crystal that really has none."], "caution": "Some of these results are doubtful; see the notes after them.", "structure": {"cell": {"a": 7.633, "c": 21.09}, "sites": [["K", "6c", 0, 0, 0.3426], ["Mn", "9d", 0.5, 0, 0.5], ["Br", "6c", 0, 0, 0.0898], ["Cl", "18h", 0.1557, 0.8443, 0.2315]], "relaxed_in": "r²SCAN+U+rVV10 (U = 1.7 eV on Mn)", "before_relaxation": {"source": "a calculated one, made by putting other elements into a structure from the Materials Project or the Crystallography Open Database and relaxing it with the learned potential PET-OMat", "space_group": "R-3m", "cell": {"a": 7.796, "c": 21.287}, "sites": [["K", "6c", 0, 0, 0.3455], ["Mn", "9d", 0.5, 0, 0.5], ["Br", "6c", 0, 0, 0.0916], ["Cl", "18h", 0.1521, 0.8479, 0.2303]]}}, "values": {"formation_energy_eV_per_atom": -1.745, "energy_above_hull_meV_per_atom": 22, "band_gap_eV": 4.07, "gap_is_direct": true, "least_direct_gap_eV": 4.07, "density_g_per_cm3": 2.88, "volume_Å3_per_atom": 27.28, "magnetic_order": "antiferromagnetic", "kind_of_order_is_decided_in_this_method": false, "net_moment_μB_per_formula_unit": 0.0, "dimensions_of_bonding": 3, "is_polar": false, "nearest_neighbours_Å": {"Mn–Cl": 2.53, "Mn–Br": 2.74, "K–Cl": 3.05}, "neighbours": {"K": "6 Cl (3 at 3.05 and 3 at 3.12 Å) [KCl₆ trigonal prism]", "Mn": "4 Cl at 2.53 Å and 2 Br at 2.74 Å [MnCl₄Br₂ octahedron, angles 87 to 93°]", "Br": "3 Mn at 2.74 Å", "Cl": "2 Mn at 2.53 Å (98° apart) and 2 K at 3.05 and 3.12 Å"}, "shortest_distances_of_other_pairs_Å": {"Mn–Mn": 3.82}, "lowest_mixture_of_other_formulas": [{"formula": "KMnCl3", "space_group": "Pnma", "share_of_atoms": 0.769, "formation_energy_eV_per_atom": -1.919, "structure_is_from": "the Materials Project"}, {"formula": "MnBr2", "space_group": "P-3m1", "share_of_atoms": 0.231, "formation_energy_eV_per_atom": -1.259, "structure_is_from": "the Materials Project"}], "energy_above_that_mixture_meV_per_atom": 22}, "notes_on_the_results": {"notes": ["Through its 2 Br and 4 Cl, Mn shares edges with 4 Mn. That count leaves out K.", "The magnetic order is undecided, since the lowest states are too close to rank with confidence.", "The gap depends on the order: in r²SCAN+U+rVV10 and on the same k-points, another state, with a net moment of 15.0 μB per formula unit, has a gap that is 0.05 eV narrower.", "Occupations of the d shells' natural orbitals, out of 1 for each spin, with U = 1.7 eV on Mn: Mn, majority 1.00 × 5 and minority 0.10, 0.09, 0.03, 0.02 × 2."]}, "run_times": {"relaxation_and_ground_state": ["The learned potential PET-OMat, first guess at the structure, which DFT may not use (13 atoms): 9 s on 4 vCPUs (AMD EPYC).", "r²SCAN+U+rVV10 single point, 4 runs (13 atoms, spin-polarised): from 7 s (3×3×3 k-mesh, light settings) to 18 s (32 k-points, light settings) on 4 vCPUs, summing to 53 s.", "r²SCAN+U+rVV10 single point, 7 runs (spin-polarised): from 8 s (13 atoms, 5×5×5 k-mesh) to 25 s (26 atoms, 64 k-points) on 16 vCPUs (Intel Xeon), summing to 99 s.", "r²SCAN+U+rVV10 relaxation (13 atoms, 3×3×3 k-mesh, spin-polarised, 5 steps): 18 s on 16 vCPUs (Intel Xeon).", "r²SCAN+U+rVV10 single point with band energies, 2 runs (26 atoms, 64 k-points, spin-polarised): 24 s (bands at 8 k-points) and 32 s (bands at 25 k-points) on 16 vCPUs (Intel Xeon).", "Together these used 50 vCPU-minutes."]}}